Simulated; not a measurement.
{"material": "amorphous Hf₅₉La₃₀Ba₁₁ oxide", "family": "amorphous high-κ oxides", "design": {"base": "Hf", "second": "Ba", "second_percent": 11, "third": "La", "third_percent": 30, "fourth": null, "fourth_percent": 0, "nitrogen": 0}, "nominal_atomic_percent": {"Ba": 4.01, "Hf": 21.53, "La": 10.95, "O": 63.5}, "method": "The learned potential PET-MAD-S 1.6 cooled 6 melts of about 100 atoms (starting temperature 4400 to 4500 K) at 97 to 99 K/ps, with its pressure corrected to DFT's, to 45% of their starting temperature, and then to 300 K in a few ps. r²SCAN+rVV10 then relaxed each glass's atoms and volume at 0 K. Springs kept the hot anions from pairing. So fast a quench leaves more disorder than a real glass has, and the composition may really crystallise or unmix. VASP then calculated the cells in r²SCAN+rVV10 at one k-point, without spin. A cell counts as relaxed if no force is over 0.15 eV/Å. A learned potential proposes how the ions follow a strain or a field, and directions in which it slides are pinned. That can leave one cell's modulus a fifth too high. The moduli are Voigt's averages, an upper bound. Neighbours are counted within 1.32 times the cation's usual distance to its three nearest anions, and their means are over the cations. The mean bond length averages each kind of bond's median. The formation energy is from the elements' crystals and molecules, whose runs had their own cutoff and k-meshes, with no correction. The electrons' responses are plain r²SCAN's. The spectrum is of independent electrons on a finer mesh, with the empty bands raised by HSE06's shift. Tauc's line is fitted where α is 30,000 to 200,000 per cm, and no gap is given where it ends well below the cells' lowest transitions. The index is at 633 nm, from ε∞ in a finite field, with that spectrum's dispersion.", "check_against_measurements": {"summary": "Against measurements on dense films and bulk glasses of oxides and oxynitrides, this method's mean error, and its root-mean-square error in a change, were: density 1% low and 5% (45 cases); Young's modulus 18% low and 21% (29 cases); index 1% high and 3% (34 cases); dielectric constant κ 3% low and 37% (76 cases); Tauc gap 13% low and 23% (31 cases, and 1 with no value). Over amorphous materials of all sorts, they were 1% high and 2% for 50 bond lengths, and 1% high and 13% for 53 coordination numbers. No formation energy or thermal conductivity was compared.", "properties": {"density": {"bar": "met", "least_change_taken_as_resolved": "12%"}, "Young's modulus": {"bar": "missed, with an error in a change of 21% (23% among films), against a bar of 11% and 64% for predicting no change", "least_change_taken_as_resolved": "26%"}, "refractive index": {"bar": "missed, with an error in a change of 4.1% among films, against a bar of 3.5% and 19% for predicting no change", "least_change_taken_as_resolved": "7%"}, "dielectric constant κ": {"bar": "missed, with an error in a change of 37% (45% among films), against a bar of 15% and 90% for predicting no change", "least_change_taken_as_resolved": "57%"}, "Tauc gap": {"bar": "missed, with an error in a change of 23%, against a bar of 9% and 39% for predicting no change", "least_change_taken_as_resolved": "26%"}, "mean bond length": {"bar": "missed, with an error in a change of 2.7% among films, against a bar of 2% and 22% for predicting no change", "least_change_taken_as_resolved": "4%"}, "mean coordination number": {"bar": "missed, with an error in a change of 13% (15% among films), against a bar of 10% and 69% for predicting no change", "least_change_taken_as_resolved": "17%"}}}, "known_limit": "In the comparison with measurements, five of nine films with much La or Zr had a calculated κ of 1.6 to 1.8 times the measured one, though two of LaLuO₃ had a third too little. So a rise in κ that comes from adding either may not be real.", "density_g_per_cm3": {"mean": 7.927, "standard_error": 0.083, "cells": 6}, "youngs_modulus_gpa": {"mean": 112.96, "standard_error": 3.097, "cells": 6}, "refractive_index": {"mean": 2.059, "standard_error": 0.007, "cells": 4}, "static_dielectric_constant": {"mean": 21.862, "standard_error": 1.069, "cells": 4}, "tauc_gap_ev": {"mean": 5.393, "standard_error": 0.02, "cells": 4}, "mean_coordination": {"mean": 6.575, "standard_error": 0.07, "cells": 6}, "mean_bond_length_angstrom": {"mean": 2.318, "standard_error": 0.004, "cells": 6}, "formation_energy_ev_per_atom": {"mean": -3.719, "standard_error": 0.01, "cells": 6}, "reuss_lower_bound_on_youngs_modulus_gpa": 106.826, "neighbours": {"Ba": {"O": {"number": 8.083, "median_distance_angstrom": 2.794}}, "Hf": {"O": {"number": 5.992, "median_distance_angstrom": 2.089}}, "La": {"O": {"number": 7.167, "median_distance_angstrom": 2.497}}, "O": {"Ba": {"number": 0.509, "median_distance_angstrom": 2.794}, "Hf": {"number": 2.029, "median_distance_angstrom": 2.089}, "La": {"number": 1.241, "median_distance_angstrom": 2.497}}}, "spectrum": {"note": "Near and below the gap it includes the defect states that so fast a quench leaves.", "photon_energy_ev": [4.4, 4.9, 5.4, 5.9, 6.4, 6.9, 7.4, 7.9, 8.4], "epsilon_2": [0.0, 0.0, 0.048, 0.389, 1.396, 2.848, 4.121, 4.648, 4.961]}, "notes_on_the_results": {"remarks": ["HSE06's highest filled and lowest empty levels at Γ, which may be a defect's, lie 5.27, 5.11, 5.25, 5.17 eV apart in the cells. It puts the six levels on each side of the gap 1.12 eV further apart, on average, than r²SCAN does.", "Tauc's line is fitted to the cells' mean r²SCAN spectrum of independent electrons, raised by that much, where α is 30,000 to 200,000 cm⁻¹. α first reaches 10,000 cm⁻¹ at 5.55 eV and 100,000 cm⁻¹ at 6.20 eV.", "The cells' own indices are 2.078, 2.061, 2.048, 2.048, and those cells' mean density is 8.033 g/cm³."]}, "run_times": ["melt and quench on the learned potential PET-MAD-S 1.6 (with VASP's single points, to correct its pressure), 6 runs (96 to 104 atoms): 7,133 to 7,769 s each on 4 vCPUs (AMD EPYC).", "r²SCAN+rVV10 relaxation in VASP, 6 runs (96 to 104 atoms): 757 to 6,359 s each on 16 vCPUs (AMD EPYC, Intel Xeon).", "r²SCAN response to a field in VASP, 4 runs (96 to 104 atoms): 2,568 to 5,658 s each on 16 vCPUs (AMD EPYC, Intel Xeon).", "r²SCAN+rVV10 force constants in VASP, 4 runs (96 to 104 atoms): 1,052 to 3,047 s each on 16 vCPUs (AMD EPYC).", "r²SCAN+rVV10 elastic constants in VASP, 6 runs (96 to 104 atoms): 1,644 to 4,423 s each on 16 vCPUs (AMD EPYC, Intel Xeon).", "HSE06 levels in VASP, 4 runs (96 to 104 atoms): 390 to 535 s each on 16 vCPUs (AMD EPYC).", "r²SCAN optical spectrum in VASP, 4 runs (96 to 104 atoms): 1,054 to 1,636 s each on 16 vCPUs (AMD EPYC, Intel Xeon).", "r²SCAN response to a field in VASP (again, by damped steps, as the Born charges had missed their sum rule) (96 atoms): 5,045 s on 16 vCPUs (AMD EPYC)."]}